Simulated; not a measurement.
{"formula": "BiFeSbO6", "space_group": "P312", "property": "relaxed structure and formation energy", "method": {"name": "r²SCAN+U (U = 2.5 eV on Fe)", "program": "dft", "known_error": "On oxides and halides with a U in our tests, it missed measured formation enthalpies by 0.03 eV per atom and volumes by 1% on average. Its competing phases and elements may have used any of our builds. Put on one zero, their energies agreed within 0.13 meV per atom in nine of ten, but about one magnetic run in fifty ended in another state."}, "notes": ["A learned potential took the relaxation's first steps, and DFT finished it. No distortion of lower symmetry was looked for, except any that an order of spins or orbitals brings, so the crystal may be unstable against one.", "The values with spin–orbit coupling rest on a further run, with no atom moved and the spins started along c. All the others leave it out. In our tests on four compounds of Pb, formation energies lay 0.12 eV per atom below measured enthalpies on average without the coupling, and 0.03 below with it.", "The hull is built from a list of measured and predicted phases of these elements, in the same method. Most of those were relaxed by a learned potential and then loosely by DFT, which in a few left the potential's cell as it was.", "The energies of the metals with a U, and of O₂, F₂ and Cl₂, each have a shift that is fitted to measured formation enthalpies.", "The states at the Fermi level are averaged over about 0.1 eV.", "Our list of phases has no other structure of this formula, so none was compared.", "r²SCAN+U can choose the wrong magnetic order, or give one to a crystal that really has none."], "caution": "Some of these results are doubtful; see the notes after them.", "values": {"formation_energy_eV_per_atom": -1.487, "energy_above_hull_meV_per_atom": 62, "band_gap_eV": 0.0, "states_at_fermi_level_per_eV_per_atom": 0.14, "unenhanced_sommerfeld_coefficient_mJ_per_K2_per_mol_of_atoms": 0.33, "density_g_per_cm3": 7.1, "volume_Å3_per_atom": 12.53, "magnetic_order": "ferromagnetic", "kind_of_order_is_decided_in_this_method": true, "net_moment_μB_per_formula_unit": 4.25, "formation_energy_with_spin_orbit_eV_per_atom": -1.424, "band_gap_with_spin_orbit_eV": 0.0, "states_at_fermi_level_with_spin_orbit_per_eV_per_atom": 0.14, "dimensions_of_bonding": 3, "is_polar": false, "nearest_neighbours_Å": {"Fe–O": 1.99, "Sb–O": 1.99, "Bi–O": 2.29}, "neighbours": {"Bi": "6 O at 2.29 Å [BiO₆ octahedron]", "Fe": "6 O at 1.99 Å [FeO₆ octahedron, angles 81 to 94°]", "Sb": "6 O at 1.99 Å [SbO₆ octahedron, angles 82 to 93°]", "O": "1 Sb at 1.99 Å, 1 Fe at 1.99 Å (Sb–O–Fe 98°) and 1 Bi at 2.29 Å"}, "shortest_distances_of_other_pairs_Å": {"Fe–Sb": 3.01, "Bi–Fe": 3.85, "Bi–Sb": 3.85}, "lowest_mixture_of_other_formulas": [{"formula": "BiSbO4", "space_group": "C2/c", "share_of_atoms": 0.667, "formation_energy_eV_per_atom": -1.614, "structure_is_from": "the Materials Project"}, {"formula": "Fe2O3", "space_group": "R-3c", "share_of_atoms": 0.278, "formation_energy_eV_per_atom": -1.703, "structure_is_from": "the Materials Project"}, {"formula": "O2", "share_of_atoms": 0.056}], "energy_above_that_mixture_meV_per_atom": 62}, "structure": {"cell": {"a": 5.22, "c": 4.781}, "sites": [["Bi", "1a", 0, 0, 0], ["Fe", "1d", "1/3", "2/3", 0.5], ["Sb", "1f", "2/3", "1/3", 0.5], ["O", "6l", 0.3602, 0.0009, 0.2751]], "relaxed_in": "r²SCAN+U (U = 2.5 eV on Fe)", "before_relaxation": {"source": "a calculated one, made by putting other elements into a structure from the Materials Project or the Crystallography Open Database and relaxing it with the learned potential PET-OMat", "space_group": "P312", "cell": {"a": 5.293, "c": 4.827}, "sites": [["Bi", "1a", 0, 0, 0], ["Fe", "1d", "1/3", "2/3", 0.5], ["Sb", "1f", "2/3", "1/3", 0.5], ["O", "6l", 0.3612, 0.0012, 0.2746]]}}, "notes_on_the_results": {"notes": ["Through its 6 O, Bi shares corners with 6 Fe and 6 Sb. Through its 6 O, Fe shares edges with 3 Sb, and corners with 6 Bi. Through its 6 O, Sb shares edges with 3 Fe, and corners with 6 Bi.", "The formation energy is relative to rhombohedral Bi, Fe's fitted energy, rhombohedral Sb and O₂'s fitted energy.", "Occupations of the d shells' natural orbitals, out of 1 for each spin, with U = 2.5 eV on Fe: Fe, majority 1.00 × 3, 0.96 × 2 and minority 0.27 × 2, 0.10 × 2, 0.09.", "The electrons with a U may settle in several states, and this is the lowest that a search found in this cell.", "Its electrons could fill whole bands, but these overlap the next by at least 0.90 eV.", "The crystal comes out as a metal with its U, which suits insulators: a U favours moments, and an order of charges or orbitals that would open a gap can be missed."]}, "run_times": {"relaxation_and_ground_state": ["r²SCAN+U single point, 17 runs (spin-polarised): from 6 s (9 atoms, 4×4×4 k-mesh, light settings) to 50 s (9 atoms, 1,584 k-points) on 4 vCPUs, summing to 5.2 min.", "r²SCAN+U single point, 6 runs (spin-polarised): from 18 s (18 atoms, 192 k-points, light settings) to 3.5 min (36 atoms, 396 k-points) on 16 vCPUs, summing to 5.9 min.", "r²SCAN+U search for the lowest filling of the orbitals, 3 runs (9 atoms, 3×3×3 k-mesh, spin-polarised, light settings): 7 to 51 s each on 4 vCPUs, summing to 71 s.", "r²SCAN+U relaxation (9 atoms, 392 k-points, spin-polarised, 6 steps): 48 s on 4 vCPUs (Intel Xeon Platinum 8488C).", "r²SCAN+U relaxation, 2 runs (spin-polarised): 39 s (18 atoms, 168 k-points, 4 steps) and 87 s (36 atoms, 96 k-points, 5 steps) on 16 vCPUs (AMD EPYC).", "r²SCAN+U relaxation (9 atoms, 392 k-points, spin-polarised, 10 steps): 80 s on 16 vCPUs (AMD EPYC).", "r²SCAN+U single point (9 atoms, 7×7×7 k-mesh, light settings): 11 s on 4 vCPUs (AMD EPYC).", "r²SCAN+U single point with band energies (9 atoms, 1,584 k-points, bands at 266 k-points, spin-polarised): 60 s on 4 vCPUs (AMD EPYC 9R45).", "r²SCAN+U single point with density of states (9 atoms, 6×6×6 k-mesh, 12×12×12 k-mesh for the density of states, spin-polarised): 27 s on 4 vCPUs (Intel Xeon 6975P-C).", "r²SCAN+U+SOC single point with density of states (9 atoms, 6×6×6 k-mesh, 12×12×12 k-mesh for the density of states): 82 s on 16 vCPUs (AMD EPYC).", "Together these used 3.4 vCPU-hours."]}}